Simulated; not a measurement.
{"material": "amorphous Si₇₇Zr₂₃ oxide", "nominal_atomic_percent": {"O": 66.67, "Si": 25.67, "Zr": 7.67}, "how_its_cells_were_made": "The learned potential PET-MAD-S 1.6 cooled 6 melts of about 102 atoms (starting temperature 4000 to 4400 K) at 88 to 98 K/ps, with its pressure corrected to DFT's, to 45% of their starting temperature, and then to 300 K in a few ps. VASP, in r²SCAN+rVV10 without spin, then relaxed each glass's atoms and volume at 0 K. Springs kept the hot anions from pairing. So fast a quench leaves more disorder than a real glass has, and the composition may really crystallise or unmix.", "cell": "Number 4 of 6. One cell's values scatter about the glass's.", "atoms_in_the_cell": {"O": 68, "Si": 26, "Zr": 8}, "structure": {"method": "A learned potential's quench, last relaxed in r²SCAN+rVV10 by our DFT code.", "cubic_cell_side_angstrom": 11.344, "positions_angstrom": {"O": [[6.93, 5.35, 9.17], [2.21, 7.3, 3.98], [10.63, 5.78, 1.93], [10.91, 2.49, 10.88], [4.83, 0.29, 9.47], [8.04, 6.04, 1.7], [6.69, 3.82, 5.65], [7.11, 1.51, 2.07], [9.99, 9.44, 10.33], [1.73, 4.8, 4.33], [9.95, 9.63, 7.77], [6.8, 6.15, 4.03], [3.42, 8.56, 1.9], [9.74, 4.54, 5.74], [0.98, 7.75, 1.69], [10.81, 5.76, 7.85], [3.74, 9.37, 8.41], [5.39, 6.96, 10.4], [9.13, 3.94, 0.65], [7.86, 8.36, 3.07], [4.63, 1.91, 2.37], [3.87, 0.32, 6.56], [9.68, 1.43, 1.74], [8.42, 9.48, 5.4], [8.38, 10.98, 3.35], [1.17, 0.52, 11.24], [2.63, 9.16, 10.81], [3.6, 11.06, 1.1], [1.0, 9.93, 8.94], [11.31, 6.53, 10.89], [11.04, 2.82, 4.11], [6.76, 7.95, 8.48], [1.63, 0.34, 5.24], [3.97, 2.28, 10.95], [9.84, 8.19, 1.14], [3.39, 2.2, 4.68], [5.93, 3.85, 3.22], [8.95, 7.01, 6.57], [6.3, 2.37, 9.45], [5.2, 9.3, 11.34], [5.91, 7.33, 1.68], [6.24, 9.94, 7.05], [0.05, 6.57, 5.43], [1.79, 0.98, 2.77], [1.6, 9.71, 3.4], [10.52, 0.43, 9.29], [3.84, 11.17, 3.92], [4.81, 6.25, 7.8], [7.6, 8.35, 11.16], [4.7, 5.39, 5.25], [2.0, 2.5, 6.75], [3.91, 2.61, 8.41], [8.59, 2.25, 4.87], [8.98, 4.19, 3.26], [1.93, 3.24, 1.66], [1.93, 7.52, 8.87], [5.96, 1.42, 4.72], [8.76, 3.18, 8.98], [8.32, 1.73, 10.95], [1.42, 1.86, 9.09], [1.96, 4.38, 8.81], [2.53, 6.27, 6.36], [7.33, 1.49, 6.99], [7.55, 10.7, 9.15], [6.27, 3.57, 0.65], [6.09, 9.9, 4.25], [8.45, 10.59, 0.86], [4.43, 8.0, 5.81]], "Si": [[6.07, 7.91, 0.18], [0.34, 1.29, 10.12], [6.06, 2.76, 1.99], [2.06, 8.29, 2.73], [9.57, 2.34, 0.4], [7.67, 9.69, 4.01], [2.33, 2.92, 8.3], [10.73, 10.12, 9.07], [2.14, 11.15, 3.78], [7.14, 6.97, 2.68], [8.37, 0.46, 1.97], [4.15, 6.5, 6.32], [3.66, 9.56, 0.63], [8.96, 9.19, 0.22], [11.03, 7.09, 1.02], [2.74, 1.28, 6.0], [5.96, 6.59, 8.89], [6.03, 4.8, 4.53], [10.18, 5.98, 6.38], [4.58, 1.33, 3.9], [9.23, 4.99, 1.92], [7.13, 2.24, 5.59], [4.74, 1.88, 9.6], [9.63, 3.44, 4.55], [2.36, 9.04, 9.21], [1.58, 6.23, 5.03]], "Zr": [[8.1, 1.31, 8.81], [0.84, 5.97, 9.18], [1.55, 3.04, 3.52], [4.81, 9.93, 5.76], [7.45, 3.85, 10.3], [5.69, 9.95, 9.04], [2.65, 1.48, 0.86], [8.26, 8.79, 7.19]]}}, "density": {"method": "The volume that VASP's r²SCAN+rVV10 gave after the learned potential's quench.", "known_error": "It was 4% from the measured density (root mean square) in 45 oxide glasses and dense films.", "g_per_cm3": 2.9}, "thermal_conductivity": {"method": "Calculated by the harmonic theory of Allen and Feldman, in r²SCAN+rVV10 without spin, by our plane-wave PAW DFT code. That relaxed the cell's atoms again at its volume, to 0.003 eV/Å, and found its force constants by perturbation theory, at 500 eV and Γ. They were interpolated to 4×4×4 wavevectors, with the long-ranged forces of the Born charges. A mode's diffusivity sums its couplings to the others by the heat flux, and we gave that sum's delta function a Gaussian's standard deviation of 1.4 meV, which is four spacings of the lower half of the modes. The modes have Bose–Einstein statistics, and the structure is frozen at every temperature. Anharmonicity, the long free paths of sound waves, any electrons' heat and a film's interfaces are left out.", "known_error": "It usually reads low, and it failed its check on films. For about 55 bulk oxide glasses at room temperature, it gave a median 0.8 of the measured value, and 0.65 to 1.1 for eight in ten. About a quarter of those were measured as diffusivities, which we multiplied by our own heat capacities. For 19 oxide and nitride films the median was 0.8 too, but that range was 0.5 to 1.6, and it predicted the changes between one laboratory's films no better than assuming none. In–Zn and In–Ga–Zn oxides read 0.45 to 0.75, and no oxide of Hf or Zr could be checked. Other temperatures are nearly unchecked, and the cold values can be much lower still, as Si₃N₄'s was at 100 K.", "at_300_k_w_per_m_k": 0.812, "along_x_y_and_z_at_300_k_w_per_m_k": [0.757, 0.855, 0.823], "by_temperature_w_per_m_k": {"100 K": 0.428, "150 K": 0.577, "200 K": 0.679, "250 K": 0.754, "300 K": 0.812, "400 K": 0.892, "500 K": 0.944, "600 K": 0.978}}, "dielectric_response": {"method": "Perturbation theory in r²SCAN+rVV10 by our DFT code, on a shifted 2×2×2 mesh, with the ions' part from the harmonic modes at Γ. One soft mode can dominate that part in a cell.", "known_error": "These weren't themselves checked against measurements. In 356 oxide cells both constants were a median 2% above those of a method in VASP, whose static constant erred by about 25% against measured oxides. That one was 1.6 to 1.8 times too high for five of nine films with much La or Zr, and only 0.4 to 0.6 of the four highest measured constants, those of Nb₂O₅, SrTa₂O₆, LaLuO₃ and a bismuth borate.", "electronic_dielectric_constant": 2.61, "static_dielectric_constant": 7.23, "mean_born_charges_e": {"O": -1.83, "Si": 3.43, "Zr": 4.39}}, "run_times": ["r²SCAN+rVV10 relaxation, perturbation theory with a field and Allen–Feldman sums in our DFT code (102 atoms): 548 s on 16 vCPUs (AMD EPYC)."]}